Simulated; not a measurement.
{"material": "amorphous Si₄₉Al₂₆B₂₅ oxide", "nominal_atomic_percent": {"Al": 9.47, "B": 9.11, "O": 63.57, "Si": 17.85}, "how_its_cells_were_made": "The learned potential PET-MAD-S 1.6 cooled 6 melts of about 99 atoms (starting temperature 4000 to 4500 K) at 110 to 120 K/ps, with its pressure corrected to DFT's, to 45% of their starting temperature, and then to 300 K in a few ps. VASP, in r²SCAN+rVV10 without spin, then relaxed each glass's atoms and volume at 0 K. Springs kept the hot anions from pairing. So fast a quench leaves more disorder than a real glass has, and the composition may really crystallise or unmix.", "cell": "Number 1 of 6. One cell's values scatter about the glass's.", "atoms_in_the_cell": {"Al": 9, "B": 9, "O": 63, "Si": 18}, "structure": {"method": "A learned potential's quench, last relaxed in r²SCAN+rVV10 by our DFT code.", "cubic_cell_side_angstrom": 10.859, "positions_angstrom": {"Al": [[6.73, 6.75, 8.97], [8.67, 7.78, 5.18], [4.98, 6.67, 3.15], [9.13, 5.0, 9.97], [10.85, 3.06, 6.95], [3.98, 5.38, 5.62], [9.58, 5.97, 7.36], [0.67, 1.98, 9.66], [9.06, 9.34, 2.88]], "B": [[3.09, 0.44, 10.04], [0.93, 4.77, 8.81], [5.42, 4.56, 10.1], [8.53, 2.68, 8.53], [6.57, 1.2, 7.92], [2.68, 6.34, 8.05], [2.47, 6.03, 1.77], [3.42, 3.33, 3.85], [7.41, 7.87, 2.41]], "O": [[10.5, 9.83, 2.1], [10.57, 5.43, 8.86], [7.68, 10.32, 3.23], [6.2, 5.65, 10.24], [2.99, 10.04, 9.45], [8.06, 8.56, 1.33], [2.97, 7.59, 8.53], [4.67, 8.98, 6.34], [4.42, 9.19, 1.1], [7.12, 8.26, 9.73], [5.2, 4.35, 6.25], [0.92, 10.8, 4.21], [8.4, 7.66, 3.35], [10.04, 7.63, 6.86], [9.69, 9.21, 4.66], [2.07, 5.43, 8.92], [9.51, 0.92, 5.13], [5.39, 5.16, 2.51], [9.1, 9.72, 7.95], [5.15, 3.7, 0.29], [2.88, 6.0, 6.78], [3.45, 0.38, 6.42], [7.26, 1.86, 3.86], [3.23, 4.64, 4.23], [1.21, 1.12, 1.91], [1.15, 6.23, 1.86], [8.83, 10.27, 10.42], [10.67, 2.49, 0.19], [0.8, 3.41, 8.56], [5.67, 0.13, 4.95], [0.52, 3.72, 2.3], [10.41, 0.94, 8.85], [7.12, 8.27, 5.72], [3.17, 2.28, 4.68], [9.73, 5.29, 0.75], [2.14, 8.16, 0.14], [3.08, 5.0, 1.19], [6.46, 10.45, 0.2], [5.96, 0.07, 7.54], [2.25, 9.58, 2.4], [10.67, 4.73, 6.22], [2.24, 1.4, 9.75], [8.31, 5.98, 8.63], [9.62, 1.81, 2.6], [3.32, 7.12, 2.27], [6.13, 2.45, 7.73], [5.78, 6.88, 7.52], [6.12, 7.76, 2.52], [3.9, 3.0, 2.61], [4.81, 4.3, 8.91], [5.38, 0.49, 2.4], [4.1, 0.71, 0.08], [0.35, 10.04, 6.58], [9.14, 3.45, 4.61], [9.16, 2.91, 7.39], [3.44, 2.77, 7.32], [1.14, 1.96, 6.31], [10.16, 5.6, 3.5], [8.43, 3.41, 9.63], [7.87, 1.22, 8.56], [0.64, 8.75, 8.87], [4.93, 6.79, 4.95], [8.71, 5.99, 5.62]], "Si": [[10.75, 5.19, 2.01], [2.75, 1.84, 6.18], [4.88, 3.48, 7.54], [9.09, 0.08, 9.0], [4.91, 10.56, 6.29], [7.56, 9.32, 10.8], [9.69, 4.91, 4.87], [8.86, 1.96, 4.03], [10.55, 10.52, 5.19], [0.97, 10.54, 2.62], [5.7, 7.73, 6.18], [0.07, 2.27, 1.73], [5.08, 10.68, 0.98], [3.0, 8.57, 1.44], [4.46, 4.18, 1.65], [10.52, 9.0, 7.61], [2.18, 8.66, 9.43], [6.49, 0.45, 3.59]]}}, "density": {"method": "The volume that VASP's r²SCAN+rVV10 gave after the learned potential's quench.", "known_error": "It was 4% from the measured density (root mean square) in 45 oxide glasses and dense films.", "g_per_cm3": 2.4}, "thermal_conductivity": {"method": "Calculated by the harmonic theory of Allen and Feldman, in r²SCAN+rVV10 without spin, by our plane-wave PAW DFT code. That relaxed the cell's atoms again at its volume, to 0.003 eV/Å, and found its force constants by perturbation theory, at 500 eV and Γ. They were interpolated to 4×4×4 wavevectors, with the long-ranged forces of the Born charges. A mode's diffusivity sums its couplings to the others by the heat flux, and we gave that sum's delta function a Gaussian's standard deviation of 1.6 meV, which is four spacings of the lower half of the modes. The modes have Bose–Einstein statistics, and the structure is frozen at every temperature. Anharmonicity, the long free paths of sound waves, any electrons' heat and a film's interfaces are left out.", "known_error": "It usually reads low, and it failed its check on films. For about 55 bulk oxide glasses at room temperature, it gave a median 0.8 of the measured value, and 0.65 to 1.1 for eight in ten. About a quarter of those were measured as diffusivities, which we multiplied by our own heat capacities. For 19 oxide and nitride films the median was 0.8 too, but that range was 0.5 to 1.6, and it predicted the changes between one laboratory's films no better than assuming none. In–Zn and In–Ga–Zn oxides read 0.45 to 0.75, and no oxide of Hf or Zr could be checked. Other temperatures are nearly unchecked, and the cold values can be much lower still, as Si₃N₄'s was at 100 K.", "at_300_k_w_per_m_k": 0.852, "along_x_y_and_z_at_300_k_w_per_m_k": [0.733, 0.86, 0.964], "by_temperature_w_per_m_k": {"100 K": 0.403, "150 K": 0.572, "200 K": 0.695, "250 K": 0.784, "300 K": 0.852, "400 K": 0.945, "500 K": 1.0, "600 K": 1.04}}, "dielectric_response": {"method": "Perturbation theory in r²SCAN+rVV10 by our DFT code, on a shifted 2×2×2 mesh, with the ions' part from the harmonic modes at Γ. One soft mode can dominate that part in a cell.", "known_error": "These weren't themselves checked against measurements. In 356 oxide cells both constants were a median 2% above those of a method in VASP, whose static constant erred by about 25% against measured oxides. That one was 1.6 to 1.8 times too high for five of nine films with much La or Zr, and only 0.4 to 0.6 of the four highest measured constants, those of Nb₂O₅, SrTa₂O₆, LaLuO₃ and a bismuth borate.", "electronic_dielectric_constant": 2.33, "static_dielectric_constant": 4.73, "mean_born_charges_e": {"Al": 2.74, "B": 2.21, "O": -1.63, "Si": 3.23}}, "run_times": ["r²SCAN+rVV10 relaxation, perturbation theory with a field and Allen–Feldman sums in our DFT code (99 atoms): 405 s on 16 vCPUs (AMD EPYC)."]}